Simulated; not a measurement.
{"reaction": "[Zr(OEt)4]2 → 2 Zr(OEt)4", "what": "Splitting the dimer of tetraethoxozirconium, in the gas", "ligands": {"OEt": "ethoxo"}, "about": "Each species is calculated as one uncharged molecule in vacuum, in its lowest form found, whatever its form in a real solid, liquid or vapour. Molecules are chosen to fill series, and some have never been made.", "series": ["Splitting the dimer of M(OEt)4, in the gas", "Splitting the dimer of ZrZ4, in the gas"], "method": {"program": "The DFT code, in Gaussian basis sets, with all electrons and scalar relativity (X2C).", "structures": "Shapes, conformers and spins were searched with the learned potential OrbMol-v2. The lowest few of each spin were then relaxed in PBE0-D3(BJ), which also gave the harmonic vibrations. That used x2c-TZVPPall on C and H, and the energies' basis on other atoms.", "energies": "Single points on those structures, each with a search for lower electronic states, in x2c-TZVPPall (quadruple zeta from K on) with added diffuse functions, and with no counterpoise correction. Open shells are unrestricted, and so is a singlet where that lowers it. Each species has the spin that is lowest in ωB97M-V, which is the main method. ωB97M(2) is a double hybrid.", "thermal_terms": "An ideal gas at 1 bar, of rigid rotors with PBE0-D3(BJ)'s unscaled harmonic vibrations. The entropy of modes under about 100 cm⁻¹ is damped by Grimme's formula. Only one conformer counts, so entropies and free energies of floppy molecules are rough. All the methods share these terms, and the spin–orbit shift.", "charges_and_bond_orders": "Intrinsic charges and spin populations come from the DFT code's own form of intrinsic atomic orbitals, and bond orders are Wiberg–Mayer indices in similar orbitals.", "spin_orbit_coupling": "Its shift is that of self-consistent two-component PBE0, in a triple-zeta basis with spin–orbit core potentials on heavy atoms. A light degenerate radical has its first-order lowering instead, and a free F, Cl or Br atom has its hydride's shift plus that lowering (an atom's from the DFT code's built-in PBE atom)."}, "check_against_measurements": "This reaction counts as unchecked, as the check had too few cases like it. On 20 measured enthalpies of splitting dimers (halides of Li, Na, K, Al, Ga, In, Sn and Fe, and Al2Me6), ωB97M-V is off by a mean of 5 kJ/mol (3.1%), and passes the marks that were set beforehand.", "check_of_the_search": "Of 139 random reactions that were searched again, with 2.5 times the effort and other random starts, 0 of 263 species and 2 of 32 saddles came out over 4 kJ/mol lower. The largest fall in a barrier was 41 kJ/mol (13%). The reaction enthalpies moved by a mean of 0.1 kJ/mol (0.04%). That leaves out 1 whose repeat hadn't ended.", "products_less_reactants": {"enthalpy_at_298_K_kJ_per_mol": {"ωB97M-V": 161.1, "PBE0-D3(BJ)": 143.6, "r²SCAN-D4": 150.4, "ωB97M(2)": 158.1}, "agreement": "The 4 values agree on its sign. They span 18 kJ/mol, or 11% of ωB97M-V's.", "its_parts_kJ_per_mol": {"ωB97M-V electronic energy": 166.7, "spin–orbit shift": 0.0, "PBE0-D3(BJ) zero-point energy": -8.5, "heating to 298 K": 2.9}, "PBE0-D3(BJ)_entropy_at_298_K_J_per_mol_K": 248, "ωB97M-V_Gibbs_energy_at_1_bar_kJ_per_mol": {"298 K": 87, "500 K": 38, "700 K": -9}, "D3(BJ)_dispersion's_part_of_PBE0's_value_kJ_per_mol": 62.3}, "ceilings_on_the_rate": {"method": "A rough ceiling, as no path was searched: the equilibrium constant, times the rate at which the two products would rejoin if every collision of hard spheres 5 Å across did so, and at most kT/h. A barrier to rejoining, a change of spin or the need to line up makes the real rate lower, perhaps by powers of ten. It's the forward rate alone, in the high-pressure limit, so a small molecule at a reactor's pressure can be far slower, and a surface far faster. The rates aren't checked against measurements, and an error of 10 kJ/mol changes one 8-fold at 300 °C. The methods share their entropies, whose error can be tenfold too, and isn't in the spread.", "200 °C": {"log10_of_the_rate_per_s": {"ωB97M-V": 4.3, "PBE0-D3(BJ)": 6.2, "r²SCAN-D4": 5.5, "ωB97M(2)": 4.6}, "spread_across_methods_in_powers_of_ten": 1.9, "in_ωB97M-V": {"set_by": "the products' parting", "ΔH_kJ_per_mol": 159, "log10_of_the_prefactor_of_exp(−ΔH/RT)_per_s": 21.8}}, "300 °C": {"log10_of_the_rate_per_s": {"ωB97M-V": 7.3, "PBE0-D3(BJ)": 8.9, "r²SCAN-D4": 8.3, "ωB97M(2)": 7.5}, "spread_across_methods_in_powers_of_ten": 1.6, "in_ωB97M-V": {"set_by": "the products' parting", "ΔH_kJ_per_mol": 157, "log10_of_the_prefactor_of_exp(−ΔH/RT)_per_s": 21.6}}, "400 °C": {"log10_of_the_rate_per_s": {"ωB97M-V": 9.3, "PBE0-D3(BJ)": 10.7, "r²SCAN-D4": 10.2, "ωB97M(2)": 9.6}, "spread_across_methods_in_powers_of_ten": 1.4, "in_ωB97M-V": {"set_by": "the products' parting", "ΔH_kJ_per_mol": 155, "log10_of_the_prefactor_of_exp(−ΔH/RT)_per_s": 21.4}}}, "species": [{"species": "[Zr(OEt)4]2", "name": "tetraethoxozirconium dimer", "formula": "C16H40O8Zr2", "spin": "singlet", "starts_relaxed": {"by the learned potential": 104, "by DFT, until clearly higher": 4}, "in_PBE0-D3(BJ)": {"bonds_to_the_centre": [{"ligand": "OEt", "count": 4, "distances_Å": {"Zr–O": 1.925}, "bond_order": 0.96, "relaxed_force_constant_N_per_m": 354, "ligand's_intrinsic_charge_e": -0.39}, {"ligand": "OEt", "count": 2, "distances_Å": {"Zr–O": 1.939}, "bond_order": 0.94, "relaxed_force_constant_N_per_m": 335, "ligand's_intrinsic_charge_e": -0.39}, {"ligand": "OEt", "count": 2, "binds": "bridging", "distances_Å": {"Zr–O": [2.12, 2.215]}, "sum_of_those_bonds'_orders": 0.9, "ligand's_intrinsic_charge_e": -0.42}], "angles_degrees": {"O–Zr–O": [69, 89, 92, 100, 104, 113, 114, 128, 157]}, "distance_between_the_centres_Å": 3.547, "bond_order_between_the_centres": 0.0, "centre's_charge_e": {"intrinsic": 1.6, "Bader": 2.68}, "dipole_moment_D": 0.09, "highest_filled_level_eV": -7.24, "orbital_gap_eV": 7.0, "zero_point_energy_kJ_per_mol": 1476.6, "entropy_at_298_K_J_per_mol_K": 999, "strongest_harmonic_infrared_bands_[cm⁻¹,km/mol]": [[531, 396], [1200, 1139], [1205, 1395], [1238, 426], [3124, 397]], "atoms_Å": "Zr 0.000 0.000 0.000; C 0.054 -2.044 -3.419; C -0.680 -2.413 -2.146; O -0.473 -1.475 -1.143; H -0.268 -1.064 -3.779; H 1.130 -2.005 -3.245; H -0.142 -2.779 -4.203; H -1.755 -2.495 -2.347; H -0.346 -3.398 -1.797; C -1.649 0.426 3.626; C -2.365 0.297 2.297; O -1.476 0.109 1.252; H -1.050 -0.464 3.824; H -0.981 1.291 3.620; H -2.365 0.552 4.442; H -3.065 -0.548 2.334; H -2.969 1.198 2.115; C 2.567 0.774 2.962; C 2.395 -0.531 2.215; O 1.451 -0.422 1.204; H 3.320 0.676 3.748; H 1.625 1.076 3.424; H 2.884 1.567 2.281; H 3.356 -0.842 1.783; H 2.092 -1.322 2.914; C 3.892 0.847 -1.171; C 2.709 0.057 -1.677; O 1.497 0.749 -1.450; H 4.820 0.294 -1.332; H 3.966 1.802 -1.695; H 3.788 1.043 -0.102; H 2.661 -0.911 -1.168; H 2.814 -0.140 -2.748; Zr 0.689 2.380 -2.538; C -2.881 0.844 -3.517; C -1.899 1.578 -4.407; O -0.833 2.094 -3.682; H -2.386 0.028 -2.987; H -3.307 1.520 -2.774; H -3.697 0.426 -4.110; H -1.518 0.899 -5.181; H -2.410 2.397 -4.929; C 2.318 0.831 -5.773; C 2.995 1.800 -4.825; O 2.140 2.209 -3.815; H 1.995 -0.066 -5.239; H 1.436 1.293 -6.221; H 2.997 0.529 -6.573; H 3.888 1.331 -4.389; H 3.345 2.680 -5.381; C -0.376 6.235 -2.326; C 0.916 5.596 -1.864; O 0.865 4.212 -1.955; H -0.317 7.323 -2.253; H -1.213 5.894 -1.713; H -0.584 5.969 -3.364; H 1.755 5.972 -2.465; H 1.120 5.881 -0.823; C -1.331 3.588 0.747; C -1.663 2.693 -0.424; O -0.555 1.887 -0.775; H -2.183 4.225 0.996; H -1.082 2.991 1.626; H -0.478 4.224 0.506; H -1.946 3.296 -1.293; H -2.514 2.048 -0.184"}}, {"species": "Zr(OEt)4", "name": "tetraethoxozirconium", "formula": "C8H20O4Zr", "spin": "singlet", "starts_relaxed": {"by the learned potential": 48, "by DFT, until clearly higher": 2}, "in_PBE0-D3(BJ)": {"bonds_to_the_centre": [{"ligand": "OEt", "count": 4, "distances_Å": {"Zr–O": 1.926}, "bond_order": 0.95, "relaxed_force_constant_N_per_m": 368, "ligand's_intrinsic_charge_e": -0.4}], "angles_degrees": {"O–Zr–O": [109, 110]}, "centre's_charge_e": {"intrinsic": 1.6, "Bader": 2.65}, "dipole_moment_D": 0.06, "highest_filled_level_eV": -7.4, "orbital_gap_eV": 7.14, "zero_point_energy_kJ_per_mol": 734.0, "entropy_at_298_K_J_per_mol_K": 624, "strongest_harmonic_infrared_bands_[cm⁻¹,km/mol]": [[536, 164], [546, 189], [1201, 2198], [3003, 368], [3126, 266]], "atoms_Å": "Zr 0.000 0.000 0.000; C -3.234 1.405 -1.991; C -1.770 1.724 -2.206; O -0.959 1.030 -1.315; H -3.857 1.956 -2.699; H -3.418 0.337 -2.128; H -3.540 1.676 -0.979; H -1.480 1.468 -3.233; H -1.602 2.801 -2.085; C 3.617 -1.655 -0.753; C 2.294 -1.900 -1.446; O 1.275 -1.139 -0.887; H 3.550 -1.917 0.305; H 3.899 -0.603 -0.826; H 4.408 -2.257 -1.207; H 2.030 -2.963 -1.380; H 2.382 -1.659 -2.513; C 3.195 1.831 1.665; C 1.727 2.000 1.995; O 0.928 1.191 1.197; H 3.505 0.795 1.814; H 3.387 2.098 0.624; H 3.809 2.470 2.304; H 1.432 3.048 1.857; H 1.551 1.754 3.050; C -3.525 -1.793 0.758; C -2.260 -1.822 1.590; O -1.243 -1.082 0.999; H -3.879 -0.768 0.635; H -3.340 -2.212 -0.233; H -4.314 -2.377 1.237; H -2.463 -1.422 2.592; H -1.923 -2.858 1.722"}}], "notes_on_the_results": {"remarks": ["The dimer is bridged by 2 OEt."]}, "run_times": ["search over shapes, conformers and spins, with the learned potential OrbMol-v2, 2 runs (33 to 66 atoms): 376 to 1,848 s each on 4 vCPUs (AMD EPYC, Intel Xeon).", "PBE0-D3(BJ) relaxations and vibrations, in the DFT code (66 atoms): 258 s on one H200.", "single points in four functionals, with PBE0's charges and bond orders, in the DFT code (66 atoms): 59 s on one H200.", "PBE0-D3(BJ) relaxations and vibrations, in the DFT code (33 atoms): 525 s on 16 vCPUs (AMD EPYC).", "single points in four functionals, with PBE0's charges and bond orders, in the DFT code (33 atoms): 228 s on 16 vCPUs (AMD EPYC).", "PBE0 single points without and with spin–orbit coupling, in the DFT code (66 atoms): 73 s on 32 vCPUs (AMD EPYC).", "PBE0 single points without and with spin–orbit coupling, in the DFT code (33 atoms): 30 s on 16 vCPUs (AMD EPYC)."]}